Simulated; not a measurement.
{"material": "amorphous Si₆₈Mg₂₂B₁₀ oxynitride with 25% N", "nominal_atomic_percent": {"B": 3.94, "Mg": 8.67, "N": 15.15, "O": 45.45, "Si": 26.8}, "how_its_cells_were_made": "The learned potential PET-MAD-S 1.6 cooled 6 melts of about 102 atoms (starting temperature 4000 to 4300 K) at 110 to 120 K/ps, with its pressure corrected to DFT's, to 45% of their starting temperature, and then to 300 K in a few ps. VASP, in r²SCAN+rVV10 without spin, then relaxed each glass's atoms and volume at 0 K. Springs kept the hot anions from pairing. So fast a quench leaves more disorder than a real glass has, and the composition may really crystallise or unmix.", "cell": "Number 5 of 6. One cell's values scatter about the glass's.", "atoms_in_the_cell": {"B": 4, "Mg": 9, "N": 16, "O": 47, "Si": 28}, "structure": {"method": "A learned potential's quench, last relaxed in r²SCAN+rVV10 by our DFT code.", "cubic_cell_side_angstrom": 10.799, "positions_angstrom": {"B": [[2.26, 8.1, 5.01], [7.73, 1.49, 10.28], [6.06, 5.24, 9.75], [3.2, 2.02, 4.47]], "Mg": [[10.62, 9.27, 4.43], [7.05, 5.52, 1.99], [4.61, 5.51, 7.55], [6.69, 8.77, 2.23], [3.72, 4.77, 4.68], [2.86, 3.49, 1.71], [8.59, 8.89, 9.75], [2.74, 10.37, 6.36], [1.13, 6.4, 2.78]], "N": [[2.55, 1.42, 5.58], [3.76, 8.19, 4.88], [7.97, 2.75, 9.58], [4.81, 9.41, 9.39], [0.3, 0.7, 7.13], [6.39, 1.02, 10.53], [0.16, 5.7, 1.14], [2.17, 9.83, 8.31], [8.83, 3.73, 1.43], [6.85, 5.03, 0.06], [0.83, 2.92, 1.04], [2.7, 7.25, 9.17], [6.62, 2.02, 2.53], [8.0, 7.21, 2.91], [3.35, 5.57, 0.82], [8.59, 3.42, 4.19]], "O": [[0.11, 2.61, 5.31], [9.19, 1.32, 2.71], [6.9, 9.21, 0.33], [10.79, 7.37, 9.63], [8.76, 0.77, 0.11], [4.39, 1.37, 4.01], [9.14, 7.6, 0.52], [2.7, 9.3, 0.19], [5.98, 3.39, 4.85], [1.35, 6.98, 4.85], [1.53, 2.88, 7.66], [5.0, 7.78, 7.26], [2.92, 4.86, 6.58], [5.37, 5.29, 2.79], [8.77, 9.62, 2.11], [10.02, 9.91, 8.55], [0.11, 4.38, 3.25], [6.64, 7.92, 5.17], [2.94, 5.96, 3.3], [2.91, 3.18, 3.79], [7.31, 8.66, 8.4], [4.75, 10.76, 1.06], [5.08, 6.22, 9.56], [2.46, 0.97, 1.19], [0.13, 0.09, 1.3], [7.63, 5.59, 5.17], [4.45, 2.73, 0.96], [9.46, 7.43, 5.2], [1.62, 9.25, 5.2], [4.66, 7.74, 2.24], [10.72, 8.07, 2.81], [6.07, 1.95, 7.62], [3.28, 4.56, 9.06], [5.61, 9.75, 3.44], [0.86, 0.93, 9.83], [5.05, 5.84, 5.68], [8.17, 0.58, 7.43], [9.3, 5.19, 9.93], [10.45, 5.1, 5.68], [6.79, 1.01, 5.17], [6.13, 4.47, 8.53], [9.4, 10.0, 5.64], [5.71, 10.24, 6.97], [0.47, 7.39, 7.14], [7.86, 3.62, 6.83], [0.96, 5.29, 8.43], [2.98, 9.69, 2.77]], "Si": [[1.12, 6.9, 8.56], [4.12, 6.12, 2.2], [5.14, 7.42, 5.65], [10.13, 6.36, 10.7], [9.6, 10.67, 7.04], [5.76, 10.19, 10.59], [9.28, 8.01, 2.12], [5.89, 1.88, 4.12], [8.25, 2.64, 2.68], [10.23, 3.86, 4.63], [5.81, 8.98, 8.04], [5.57, 1.69, 1.12], [3.13, 10.35, 1.31], [0.98, 1.34, 0.6], [9.36, 0.24, 1.54], [4.29, 8.91, 3.39], [7.93, 7.07, 4.63], [0.77, 10.71, 8.58], [7.43, 4.01, 5.3], [6.7, 0.71, 6.75], [10.61, 4.11, 1.6], [3.1, 8.97, 9.41], [7.04, 3.14, 8.16], [1.17, 1.95, 6.36], [2.14, 4.33, 7.87], [8.25, 4.13, 10.62], [3.51, 5.91, 10.04], [0.0, 6.67, 5.78]]}}, "density": {"method": "The volume that VASP's r²SCAN+rVV10 gave after the learned potential's quench.", "known_error": "It was 4% from the measured density (root mean square) in 45 oxide glasses and dense films.", "g_per_cm3": 2.67}, "thermal_conductivity": {"method": "Calculated by the harmonic theory of Allen and Feldman, in r²SCAN+rVV10 without spin, by our plane-wave PAW DFT code. That relaxed the cell's atoms again at its volume, to 0.003 eV/Å, and found its force constants by perturbation theory, at 500 eV and Γ. They were interpolated to 4×4×4 wavevectors, with the long-ranged forces of the Born charges. A mode's diffusivity sums its couplings to the others by the heat flux, and we gave that sum's delta function a Gaussian's standard deviation of 1.5 meV, which is four spacings of the lower half of the modes. The modes have Bose–Einstein statistics, and the structure is frozen at every temperature. Anharmonicity, the long free paths of sound waves, any electrons' heat and a film's interfaces are left out.", "known_error": "It usually reads low, and it failed its check on films. For about 55 bulk oxide glasses at room temperature, it gave a median 0.8 of the measured value, and 0.65 to 1.1 for eight in ten. About a quarter of those were measured as diffusivities, which we multiplied by our own heat capacities. For 19 oxide and nitride films the median was 0.8 too, but that range was 0.5 to 1.6, and it predicted the changes between one laboratory's films no better than assuming none. In–Zn and In–Ga–Zn oxides read 0.45 to 0.75, and no oxide of Hf or Zr could be checked. Other temperatures are nearly unchecked, and the cold values can be much lower still, as Si₃N₄'s was at 100 K.", "at_300_k_w_per_m_k": 1.04, "along_x_y_and_z_at_300_k_w_per_m_k": [1.05, 0.97, 1.11], "by_temperature_w_per_m_k": {"100 K": 0.473, "150 K": 0.692, "200 K": 0.848, "250 K": 0.96, "300 K": 1.04, "400 K": 1.15, "500 K": 1.22, "600 K": 1.27}}, "dielectric_response": {"method": "Perturbation theory in r²SCAN+rVV10 by our DFT code, on a shifted 2×2×2 mesh, with the ions' part from the harmonic modes at Γ. One soft mode can dominate that part in a cell.", "known_error": "These weren't themselves checked against measurements. In 356 oxide cells both constants were a median 2% above those of a method in VASP, whose static constant erred by about 25% against measured oxides. That one was 1.6 to 1.8 times too high for five of nine films with much La or Zr, and only 0.4 to 0.6 of the four highest measured constants, those of Nb₂O₅, SrTa₂O₆, LaLuO₃ and a bismuth borate.", "electronic_dielectric_constant": 2.79, "static_dielectric_constant": 6.77, "mean_born_charges_e": {"B": 2.11, "Mg": 2.08, "N": -2.1, "O": -1.75, "Si": 3.17}}, "run_times": ["r²SCAN+rVV10 relaxation, perturbation theory with a field and Allen–Feldman sums in our DFT code (104 atoms): 447 s on 16 vCPUs (AMD EPYC)."]}